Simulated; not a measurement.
{"formula": "Pd3TlH", "space_group": "Pm-3m", "property": "relaxed structure and formation energy", "method": {"name": "r²SCAN", "program": "dft", "known_error": "On compounds other than oxides and halides in our tests, it missed measured formation enthalpies by 0.06 eV per atom and volumes by 1.6% on average. Its competing phases and elements may have used one too. Put on one zero, their energies agreed within 0.13 meV per atom in nine of ten, but about one magnetic run in fifty ended in another state."}, "notes": ["A learned potential took the relaxation's first steps, and DFT finished it. No distortion of lower symmetry was looked for, except any that an order of spins or orbitals brings, so the crystal may be unstable against one.", "The values with spin–orbit coupling rest on a further run, with no atom moved. All the others leave it out.", "The hull is built from a list of measured and predicted phases of these elements, in the same method. Most of those were relaxed by a learned potential and then loosely by DFT, which in a few left the potential's cell as it was.", "In our tests the cohesive energies of 22 transition metals missed by 0.4 eV per atom on average, and a compound carries its elements' errors in proportion.", "Without spin–orbit coupling, which lowers free atoms of Tl, Pb, Bi and Po, the cohesive energy is too high.", "The states at the Fermi level are averaged over about 0.1 eV.", "The formation energy leaves out zero-point energy, which matters with so much hydrogen.", "The formation energy is relative to fcc Pd (ferromagnetic in r²SCAN, unlike the real metal; the moments lower it by about 10 meV per atom), hcp Tl and H₂ molecules.", "Our list of phases has no other structure of this formula, so none was compared."], "structure": {"cell": {"a": 4.091}, "sites": [["Pd", "3c", 0, 0.5, 0.5], ["Tl", "1a", 0, 0, 0], ["H", "1b", 0.5, 0.5, 0.5]], "relaxed_in": "r²SCAN", "before_relaxation": {"source": "a calculated one from the Materials Project", "space_group": "Pm-3m", "cell": {"a": 4.098}, "sites": [["Pd", "3c", 0, 0.5, 0.5], ["Tl", "1a", 0, 0, 0], ["H", "1b", 0.5, 0.5, 0.5]]}}, "values": {"formation_energy_eV_per_atom": -0.284, "energy_above_hull_meV_per_atom": 0, "cohesive_energy_eV_per_atom": 3.63, "band_gap_eV": 0.0, "states_at_fermi_level_per_eV_per_atom": 0.08, "unenhanced_sommerfeld_coefficient_mJ_per_K2_per_mol_of_atoms": 0.19, "density_g_per_cm3": 12.72, "volume_Å3_per_atom": 13.7, "magnetic_order": "none", "formation_energy_with_spin_orbit_eV_per_atom": -0.283, "band_gap_with_spin_orbit_eV": 0.0, "states_at_fermi_level_with_spin_orbit_per_eV_per_atom": 0.09, "dimensions_of_bonding": 3, "is_polar": false, "nearest_neighbours_Å": {"Pd–H": 2.05, "Pd–Tl": 2.89}, "neighbours": {"Pd": "2 H at 2.05 Å (180° apart), 8 Pd at 2.89 Å and 4 Tl at 2.89 Å", "Tl": "12 Pd at 2.89 Å [cuboctahedron]", "H": "6 Pd at 2.05 Å [HPd₆ octahedron]"}, "lowest_mixture_of_other_formulas": [{"formula": "Pd9Tl3H2", "space_group": "P-3m1", "share_of_atoms": 0.933, "formation_energy_eV_per_atom": -0.266, "structure_is_from": "Alexandria"}, {"formula": "H2", "share_of_atoms": 0.067}], "energy_above_that_mixture_meV_per_atom": -36}, "notes_on_the_results": {"notes": ["The relaxed crystal is itself among the listed phases, one from the Materials Project, and the Materials Project or the COD lists a sample in its space group.", "No lower state came from starting with parallel spins.", "Its electrons could fill whole bands, but these overlap the next by at least 1.62 eV."]}, "run_times": {"relaxation_and_ground_state": ["r²SCAN single point, 5 runs (5 atoms): from 4 s (500 k-points, light settings) to 5 s (500 k-points, spin-polarised, light settings) on 4 vCPUs (AMD EPYC), summing to 24 s.", "r²SCAN relaxation (5 atoms, 9×9×9 k-mesh, 5 steps): 6 s on 4 vCPUs (AMD EPYC).", "r²SCAN single point with band energies (5 atoms, 686 k-points, bands at 140 k-points): 8 s on 4 vCPUs (AMD EPYC).", "r²SCAN single point with density of states (5 atoms, 256 k-points, 2,048-point k-mesh for the density of states): 6 s on 4 vCPUs (AMD EPYC).", "r²SCAN+SOC single point with density of states (5 atoms, 256 k-points, 2,048-point k-mesh for the density of states): 13 s on 4 vCPUs (AMD EPYC).", "Together these used 3.8 vCPU-minutes."]}}